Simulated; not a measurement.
{"formula": "LaRuSn3", "space_group": "Pm-3n", "property": "Mössbauer parameters", "of": {"nucleus": "99Ru"}, "method": {"name": "r²SCAN", "program": "dft", "known_error": "In our tests its isomer shifts missed 11 measured ones by 0.06 mm/s on average, of a range of 1.9."}, "notes": ["The parameters are for atoms at rest. Velocities are for the γ ray of 89.4 keV. The coupling is eQVzz, for the excited level's tabulated quadrupole moment Q of +231 mb (Stone, IAEA, INDC(NDS)-0833, 2021).", "The isomer shift is against Ru metal, from the density at the nucleus by a straight line that is fitted to the measured shifts of 11 sites. Four of those are complex ions, which we calculated in salts of our own choice. We haven't compared this nucleus's calculated couplings with measured ones.", "Spin–orbit coupling is left out, which can move the gradients at and beside Sn. In our tests it moved some heavy elements' by next to nothing, and Bi's in Bi₂Se₃ by over half."], "values": {"sites": {"Ru": {"isomer_shift_mm_per_s": -0.61, "quadrupole_coupling_mm_per_s": 0.53, "Vzz_1e21_V_per_m2": 6.83, "asymmetry": 0, "Vzz_axis": "along ⟨111⟩"}}}, "structure": {"cell": {"a": 9.822}, "sites": [["La", "2a", 0, 0, 0], ["La", "6c", 0.25, 0, 0.5], ["Ru", "8e", 0.25, 0.25, 0.25], ["Sn", "24k", 0, 0.1582, 0.3162]], "relaxed_in": "r²SCAN", "starting_structure": "a measured one from the Crystallography Open Database"}, "ground_state": {"method": "r²SCAN", "program": "dft", "energy_above_hull_meV_per_atom": 0, "magnetic_order": "none"}, "notes_on_the_results": {"notes": ["By Löwdin's projections, Ru's d orbitals hold 7.62 electrons, and dxy + dx²−y² − (dxz + dyz)/2 − dz² is +0.15, with z along the axis of Vzz. These counts move charge from anions to cations, so they compare only between sites with like neighbours, and to about 0.03 electron. A positive imbalance makes Vzz more positive, but uneven p orbitals, which aren't counted, often outweigh it."]}, "run_times": {"this_property": ["r²SCAN single point with electric field gradients, 2 runs (40 atoms): 24 s (54 k-points) and 30 s (108 k-points) on 16 vCPUs (AMD EPYC).", "r²SCAN single point (40 atoms, 5×5×5 k-mesh): 41 s on 16 vCPUs (AMD EPYC).", "Together these used 25 vCPU-minutes."]}}